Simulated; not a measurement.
{"formula": "BaGeSe3", "space_group": "C2/m", "property": "refractive index and optical absorption", "method": {"name": "r²SCAN+rVV10 by independent particles, moved to HSE06's gap, without excitons, local fields, phonons or spin–orbit coupling", "program": "dft", "known_error": "In our tests on 54 crystals with direct gaps over 1.2 eV, it missed the refractive index measured below the gap by 3% on average, while Abbe numbers were about a quarter too high, and absorption near the edge was often only half the measured."}, "notes": ["The onsets share the error of HSE06's gap. In our tests on 150 semiconductors to which it gave 1 to 4 eV, HSE06 missed the measured gap by 0.3 eV on average, and was up to about 1 eV too narrow in ionic ones.", "The remaining notes are on the crystal's structure and ground state.", "The gap in r²SCAN+rVV10 is typically 20 to 30% too narrow, by our tests."], "structure": {"cell": {"a": 11.574, "b": 9.648, "c": 5.242, "beta": 92.15}, "sites": [["Ba", "4i", 0.1864, 0, 0.7568], ["Ge", "4g", 0, 0.3323, 0], ["Se", "4i", 0.391, 0, 0.2316], ["Se", "8j", 0.1299, 0.2063, 0.2481]], "relaxed_in": "r²SCAN+rVV10", "starting_structure": "a calculated one from the Alexandria database"}, "values": {"refractive_index_at_long_wavelengths": 2.51, "electronic_permittivity": 6.29, "refractive_index_at_589_nm": 2.75, "refractive_index_at_589_nm_by_polarisation": {"at 20° from c": 2.58, "along b": 2.8, "at 22° from a": 2.85}, "birefringence_at_long_wavelengths": 0.192, "birefringence_at_589_nm": 0.263, "abbe_number": null, "onset_of_direct_absorption_at_1_per_μm_eV": 2.47, "onset_above_band_gap_eV": 0.32, "onset_of_direct_absorption_at_10_per_μm_eV": 2.82, "direct_absorption_at_589_nm_per_μm": 0, "efficiency_of_an_ideal_solar_cell_0.5_μm_thick_by_direct_absorption_percent": 11.9}, "ground_state": {"method": "r²SCAN+rVV10", "program": "dft", "energy_above_hull_meV_per_atom": 46, "magnetic_order": "none"}, "notes_on_the_results": {"notes": ["Every transition is moved up by 0.55 eV, which makes the least direct gap 2.15 eV, as in HSE06. That is also its band gap.", "The transition across r²SCAN+rVV10's least direct gap, at Γ, is forbidden or nearly so: its Kane energy 2|p|²/m is under 0.01 eV. The first transition at that point whose mean Kane energy is 1 eV or more lies 0.18 eV higher.", "Direct absorption that is under 1 per μm, but can still matter in a thick piece, begins at the least direct gap of 2.15 eV.", "Some polarisation reaches 1 per μm at 2.36 eV, and at 2.63 eV all of them do, a spread of 0.28 eV. The first polarisation lies at 16° from a and the last at 16° from c, 88° apart.", "Up to 9 eV, the mean ε₂, smoothed by 0.1 eV, has peaks of 4.5 at 3.4 eV and 9.1 at 6.7 eV.", "The mean index rises by 0.3131 from 656 to 486 nm, for an Abbe number of 5.6, which doesn't count, since the crystal absorbs at or near those wavelengths.", "Sunlight (AM1.5G) offers 11.5 mA/cm² above the band gap of 2.15 eV, of which a film 500 nm thick on a mirror, with no reflection at its front, absorbs 7.1. With only the radiative loss of a perfect absorber with that gap, a film's efficiency would be 11.9%.", "The remaining notes are on the crystal's structure and ground state.", "The crystal lies 46 meV per atom above another structure of this formula, one built by analogy with a form of BaGeS₃, in space group P2_1/c."]}, "run_times": {"this_property": ["HSE06 single point with band energies (10 atoms, 36 k-points, bands at 4 k-points): 38 s on 16 vCPUs (Intel Xeon).", "r²SCAN+rVV10 single point with independent-particle optics (10 atoms, 54 k-points, 134 bands, k·p interpolation between the k-points): 43 s on 4 vCPUs (AMD EPYC).", "r²SCAN+rVV10 single point with independent-particle optics (10 atoms, 54 k-points, 1 k-point for the optics, 30 empty bands): 19 s on 4 vCPUs (AMD EPYC).", "Together these used 14 vCPU-minutes."]}}